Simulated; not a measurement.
{"formula": "ZrP2S7", "space_group": "Fddd", "property": "pair of antisites", "of": {"defect": "P and S on each other's sites", "charge": 0}, "method": {"name": "r²SCAN+rVV10 supercell, relaxed in a fixed cell", "program": "dft", "known_error": "It wasn't checked against measurement; in our tests larger cells changed it by up to 0.52 eV, and may change it by more where the two atoms aren't neighbours or leave their sites."}, "notes": ["Two nearby atoms of unlike elements, from among P and S, were exchanged in a supercell of 120 atoms that repeats every 14.9 Å, and all atoms were relaxed in the fixed cell.", "Only the neutral defect was calculated, though in a crystal with a gap a charged one may cost less.", "An element's sites are numbered in the order in which the structure lists them.", "The remaining notes are on the crystal's structure and ground state.", "The gap in r²SCAN+rVV10 is typically 20 to 30% too narrow, by our tests."], "structure": {"origin_choice": 2, "cell": {"a": 8.622, "b": 14.912, "c": 29.794}, "sites": [["Zr", "16g", 0.125, 0.125, 0.0152], ["P", "32h", 0.1294, 0.317, 0.182], ["S", "16f", 0.125, 0.4011, 0.125], ["S", "32h", 0.0318, 0.2836, 0.4242], ["S", "32h", 0.0751, 0.0039, 0.9474], ["S", "32h", 0.0889, 0.3441, 0.732]], "relaxed_in": "r²SCAN+rVV10", "starting_structure": "a calculated one from the Materials Project"}, "values": {"energy_to_exchange_two_nearby_atoms_eV": 3.46}, "ground_state": {"method": "r²SCAN+rVV10", "program": "dft", "energy_above_hull_meV_per_atom": 0, "magnetic_order": "none"}, "notes_on_the_results": {"notes": ["The cheapest pair is P–S1 (2.11 Å), whose exchange takes 3.46 eV.", "The mean distance to the atoms that were nearest to each site goes from 2.05 to 2.07 Å with S on P's site (1 P and 3 S) and from 2.11 to 2.11 Å with P on S1's site (1 S and 1 P).", "The crystal's gap in r²SCAN+rVV10 is 1.85 eV, and the swap leaves no level deep in it, and no free electrons or holes. Its empty levels lie down to about 0.1 eV under the conduction band.", "A learned potential (PET-OMat) gave DFT its first guesses, and found no other low minimum by pushing the atoms around this pair, leaving aside any in which it goes back. Also relaxed: P–S3 (2.05 Å), 0.19 eV higher; P–S2 (2.01 Å), 0.63 eV higher; P–S4 (2.01 Å), 0.78 eV higher. The relaxation kept any symmetry that the pair has, which may be all that stops its atoms from going back."]}, "run_times": {"this_property": ["The learned potential PET-OMat, relaxations of a supercell with an antisite pair (120 atoms, 4 defect positions): 2.7 min on 16 vCPUs (AMD EPYC).", "r²SCAN+rVV10 relaxation in a fixed cell, 5 runs (120 atoms, 3 k-points): from 47 s (5 steps) to 72 s (8 steps) on 16 vCPUs (AMD EPYC), summing to 4.7 min.", "r²SCAN+rVV10 single point, 10 runs: from 10 s (40 atoms, 27 k-points) to 69 s (120 atoms, 9 k-points) on 16 vCPUs (AMD EPYC), summing to 8.0 min.", "r²SCAN+rVV10 single point (40 atoms, 9 k-points): 19 s on 4 vCPUs (AMD EPYC).", "Together these used 4.1 vCPU-hours.", "Its runs, timed or not, include those on the perfect crystal."]}}